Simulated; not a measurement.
{"formula": "KTaO3", "space_group": "Pm-3m", "property": "sound speeds, the Debye temperature, and rough estimates of the thermal conductivity", "method": {"name": "Christoffel's equation for sound, starting from the crystal as relaxed in PBEsol", "program": "dft", "run_in": "PBEsol", "by_quantity": ["Debye temperature, longitudinal speed of sound, transverse speed of sound: PBEsol, from the elastic constants"], "in_general": "The elastic constants, from strained cells in the ground state's own method, give the speeds and the Debye temperature. Cahill's model gives the conductivity of a glass, and Slack's formula a rough one for the crystal, with no scattering calculated and the anharmonicity guessed from Poisson's ratio. In our test on 51 measured crystals, with r²SCAN's elastic constants, Slack's was typically off by a factor of 2.6, either way. The ground state's own program gives the stresses. Our own scripts fit the elastic constants to them, and apply the published formulas."}, "values": {"longitudinal_sound_speed_of_a_polycrystal_in_km/s": 7.3, "shear_sound_speed_of_a_polycrystal_in_km/s": 4.28, "Debye_mean_of_the_sound_speeds_in_km/s": 4.7, "highest_sound_speed_in_any_direction_in_km/s": 8.03, "lowest_sound_speed_in_any_direction_in_km/s": 3.76, "acoustic_impedance_of_a_polycrystal_in_MRayl": 51.3, "Debye_temperature_from_the_elastic_constants_in_K": 600, "least_lattice_thermal_conductivity_at_300_K_by_Cahill's_model_in_W/(m_K)": 1.29, "lattice_thermal_conductivity_at_300_K_by_Slack's_formula_in_W/(m_K)": 47.6}, "structure": {"cell": {"a": 3.985}, "sites": [["K", "1a", 0, 0, 0], ["Ta", "1b", 0.5, 0.5, 0.5], ["O", "3c", 0, 0.5, 0.5]], "relaxed_in": "PBEsol", "starting_structure": "a measured one from the Crystallography Open Database"}, "notes_on_the_results": {"notes": ["Sound, from the elastic constants by the DFT code's PBEsol: in a polycrystal 7.30 km/s lengthwise and 4.28 in shear, from a bulk modulus of 203 GPa, a shear modulus of 129 GPa and a density of 7.03 g/cm³. Its acoustic impedance is 51.3 MRayl.", "The three waves' speeds in km/s are 8.03, 3.76 and 3.76 along a. Over all directions they range from 3.76 to 8.03.", "Debye temperature: 600 K, from a mean speed of 4.70 km/s, which is over the single crystal's directions and weights the slowest waves most.", "Cahill's model gives 1.29 W/(m K) at 300 K for the conductivity that its lattice would have as a glass, which is roughly the least that it could have.", "Slack's formula gives 48 W/(m K) at 300 K, for 5 atoms in the primitive cell and a Grüneisen parameter of 1.44, which is only guessed from Poisson's ratio, 0.24. No scattering of phonons was calculated."]}, "run_times": {"this_calculation": ["PBEsol relaxation in a fixed cell for the elastic constants, 2 runs (5 atoms, 250 k-points, 1 step): 6 to 7 s each on 4 vCPUs (Intel Xeon)."]}}